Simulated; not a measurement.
{"fragment": "SiFI2", "formula": "SiFI2", "face": "NiSi(010)", "about": "Part of a network of reactions for the thermal atomic layer deposition of NiSi on itself. The slab was cut from the crystal at rev-vdW-DF2's lattice (a = 5.156, b = 3.364, c = 5.600 Å), and is 6.7 Å thick, with its lowest 40% of atoms held and Ni and Si outermost. In rev-vdW-DF2 its surface energy is 16% above that of the lowest face that was tried, (111), at chemical potentials midway between those of the film's equilibria with its two neighbouring solids. In rev-vdW-DF2's tests of this slab with Cl, CO and an adatom, a finer k-mesh than the energies' moved an energy of adsorption by up to 0.01 eV (0.9%), a wider cell (where the site was the same) by 0.05 eV (3.9%), and more held layers by 0.03 eV (2.3%), where the percentages are of those energies' mean size. Large adsorbates in the wide cell also shift the top atoms sideways, by up to 0.5 Å, which those tests don't cover. ", "method": "Plane-wave PAW DFT. rev-vdW-DF2 made the structures and vibrations, from starts that learned potentials proposed, and r²SCAN+rVV10, optB88-vdW and RPBE are single points on those structures. optB88-vdW is close kin to rev-vdW-DF2, so their agreement shows little, and RPBE has no dispersion, so it binds large fragments too weakly. A star marks what is adsorbed. Each fragment is alone in its cell on a clean face, where a film that grows is crowded and rough. Energies are electronic, with no zero-point energy unless they say so. The slab is Ni40Si40, with its lowest 32 atoms held, in a cell of 1.16 nm² by 22.5 Å, with a dipole correction. Its k-mesh is 2×2 shifted for structures and 3×3 shifted for energies, which are extrapolated from a Gaussian smearing of 0.2 eV. Each energy had a search for lower electronic states. rev-vdW-DF2's also tested for a magnet, and the other methods have spin only where it found one. Free molecules and solids were relaxed in rev-vdW-DF2 too, in cells and meshes of their own, and each method has one cutoff for them and the slab. Atoms count as bonded within 1.22 times the sum of their covalent radii plus 0.1 Å, and hollows of different stacking aren't told apart. Wavenumbers are with the slab held still, so by the reduced mass the stretch of a bond to one of its atoms is too low, by up to about half where that atom is much the lighter.", "search": "The learned potential PET-MAD relaxed 112 starts, which were made by docking it at random sites. It then tried 64 changes to the lowest. Another learned potential relaxed 144 more starts. DFT relaxed 5 of the proposed structures.", "known_errors": ["Against 9 binding energies of H, O and small molecules on Ru, Rh and Ir, derived from measurements, the mean absolute error was 0.33 eV (29% of the mean size) in rev-vdW-DF2, 0.49 (43%) in r²SCAN+rVV10, 0.33 (29%) in optB88-vdW and 0.29 (25%) in RPBE. In rev-vdW-DF2, all of them were too strong. RPBE's error is mostly that of NH₃ and two alkanes, which it binds too weakly or not at all. In rev-vdW-DF2, 7 differences between them of over 0.2 eV (0.61 on average) were 25% off, and 100% had the right sign. So rev-vdW-DF2 missed our pass mark (0.2 eV and 25%, with differences under 50% off and 85% right in sign). Trends between faces are barely tested. No measured case had a halogen, a precursor or a large ligand, or was on Mo or a compound.", "A random 75 early fragments were searched again, about three times as hard and from another seed. In rev-vdW-DF2 that found a state over 0.1 eV lower (3% of a mean formation energy) in 6 of them, by at most 0.8 eV. The larger ones among them had had about 50 to 65 starts on PET-MAD, where later ones have 112."], "first_starts_that_became_something_else_on_PET-MAD": {"SiFI* + I*": 29, "SiF* + 2 I*": 10, "SiI* + F* + I*": 7, "F* + 2 I* + Si*": 1}, "formation_energy_eV": {"reaction": "HF(g) + SiH4(g) + 2 HI(g) → SiFI2* + 3.5 H2(g)", "rev-vdW-DF2": -4.05, "r²SCAN+rVV10": -4.27, "optB88-vdW": -4.09, "RPBE": -2.63, "range": "1.64 eV, 44% of their mean size (0.22 eV without RPBE)", "signs": "agree"}, "in_rev-vdW-DF2": {"bonded": "Si to 1 Ni; I to 1 Si (×2)", "bonds_to_the_slab_Å": {"Si2–Ni(s)": [2.17], "I3–Si(s)": [2.81], "I4–Si(s)": [2.71]}, "own_bonds_Å": {"F1–Si2": 1.61, "Si2–I3": 2.74, "Si2–I4": 2.8}, "bader_charge_e": -0.2, "bader_charges_e": {"F1": -0.86, "Si2": 1.34, "I3": -0.32, "I4": -0.35}, "work_function_eV": {"clean": 5.01, "with_it": 4.88}, "d_band_centre_of_the_bonded_atoms_when_clean_eV": -1.77, "largest_move_of_a_slab_atom_Å": 0.21, "wavenumbers_cm-1": "29 35 39 50 70 85 113 131 162 218 300 824", "poses_and_their_eV_above_it_on_the_structures_mesh": [["Si to 1 Ni; I to 1 Si (×2)", 0.0], ["Si to 1 Si; I to 1 Ni (×2)", 0.01], ["Si to 1 Ni; I to 1 Si; I to 1 Ni", 0.02], ["Si to 1 Si; I to 1 Ni (×2)", 0.03], ["Si to 1 Si; I to 1 Ni", 0.12]], "structure_Å": "F1 0.00 0.00 3.45; Si2 -0.80 0.00 2.05; I3 -2.35 2.21 2.54; I4 -2.71 -2.01 2.50; Ni(s) -0.10 -0.36 0.03; Si(s) -1.60 3.01 -0.05; Si(s) -1.63 -2.07 0.01"}, "run_times": ["a search for a fragment's poses with the learned potential PET-MAD (84 atoms): 491 s on 16 vCPUs (Intel Xeon).", "relaxations with a learned potential, and not DFT (84 atoms): 21 s on one shared H100.", "rev-vdW-DF2 relaxation of a slab, 6 runs (80 to 84 atoms): 40 to 167 s each on 16 vCPUs (Intel Xeon).", "rev-vdW-DF2 single point on a slab, with a search for lower electronic states, 4 runs (80 to 84 atoms): 25 to 702 s each on 16 vCPUs (AMD EPYC, Intel Xeon).", "r²SCAN+rVV10 single point on a slab, with a search for lower electronic states, 2 runs (80 to 84 atoms): 170 to 243 s each on 16 vCPUs (AMD EPYC, Intel Xeon).", "optB88-vdW single point on a slab, with a search for lower electronic states, 2 runs (80 to 84 atoms): 48 to 50 s each on 16 vCPUs (AMD EPYC, Intel Xeon).", "RPBE single point on a slab, with a search for lower electronic states, 2 runs (80 to 84 atoms): 28 to 141 s each on 16 vCPUs (AMD EPYC, Intel Xeon).", "rev-vdW-DF2 force constants of an adsorbate by finite differences in the DFT code (84 atoms): 1,025 s on 16 vCPUs (Intel Xeon)."]}